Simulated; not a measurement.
{"material": "amorphous Si₂₂Ge₁₉Te₅₉", "family": "selector and phase-change alloys", "design": {"base": "Te", "second": "Ge", "second_percent": 19, "third": "Si", "third_percent": 22, "fourth": null, "fourth_percent": 0}, "nominal_atomic_percent": {"Ge": 19.0, "Si": 22.0, "Te": 59.0}, "method": "One cell of this glass, which learned potentials quenched from the melt and DFT then relaxed. One cell's values scatter about the glass's. The melts were cooled under a load, which was chosen to bring six trial glasses near their measured densities. So fast a quench leaves more disorder than a real glass has, and the composition may really crystallise or unmix. VASP then calculated the cells in r²SCAN+rVV10 at one k-point, without spin. A cell counts as relaxed if no force is over 0.15 eV/Å. A learned potential proposes how the ions follow a strain or a field, and directions in which it slides are pinned. That can leave one cell's modulus a fifth too high. The moduli are Voigt's averages, an upper bound. Neighbours are counted within 0.4 Å of the sum of their covalent radii but not across four-membered rings, and their means are over the atoms. The mean bond length averages each kind of bond's median. The formation energy is from the elements' crystals and molecules, whose runs had their own cutoff and k-meshes, with no correction. The electrons' responses are plain r²SCAN's. The spectrum is of independent electrons on a finer mesh, with the empty bands raised by HSE06's shift. Tauc's line is fitted where α is 100,000 to 400,000 per cm. The index is at 1550 nm, from that spectrum alone. The index leaves out the defects' absorption, below the Tauc gap or under 0.25 eV in r²SCAN. A nearly gapless cell's index can be a fifth from the others'.", "check_against_measurements": {"summary": "Against measurements on chalcogenide films and glasses, this method's mean error, and its root-mean-square error in a change, were: density 3% low and 4% (32 cases, and 1 with no value); Young's modulus 14% low and 20% (32 cases); index 7% high and 11% (18 cases); dielectric constant κ 4% high and 24% (8 cases, and 2 with no value); Tauc gap 22% low and 29% (27 cases). Over amorphous materials of all sorts, they were 1% high and 2% for 50 bond lengths, and 1% high and 13% for 53 coordination numbers. Between like materials the Tauc gap did no better than predicting no change. There were too few cases to judge dielectric constant κ. No formation energy or thermal conductivity was compared.", "properties": {"density": {"bar": "met", "least_change_taken_as_resolved": "10%"}, "Young's modulus": {"bar": "missed, with an error in a change of 20%, against a bar of 13% and 44% for predicting no change", "least_change_taken_as_resolved": "22%"}, "refractive index": {"bar": "missed, with an error in a change of 11%, against a bar of 3.5% and 22% for predicting no change", "least_change_taken_as_resolved": "13%"}, "mean bond length": {"bar": "missed, with an error in a change of 2.7% among films, against a bar of 2% and 22% for predicting no change", "least_change_taken_as_resolved": "4%"}, "mean coordination number": {"bar": "missed, with an error in a change of 13% (15% among films), against a bar of 10% and 69% for predicting no change", "least_change_taken_as_resolved": "17%"}}, "failed": {"Tauc gap, between like materials": "an error in a change of 29%, against a bar of 9% and 24% for predicting no change"}}, "atoms_in_the_cell": {"Ge": 19, "Si": 22, "Te": 59}, "density_g_per_cm3": 4.71, "youngs_modulus_gpa": 20.898, "mean_coordination": 2.82, "mean_bond_length_angstrom": 2.588, "formation_energy_ev_per_atom": 0.032, "static_dielectric_constant": 15.504, "refractive_index": 3.561, "tauc_gap_ev": 0.847, "bulk_modulus_gpa": 17.491, "shear_modulus_gpa": 8.033, "electronic_dielectric_constant": 10.788, "hse06_gap_between_levels_at_gamma_ev": 0.826, "failures": [], "structure_from_the_learned_potential": {"cubic_cell_side_angstrom": 14.925, "positions_angstrom": {"Ge": [[1.98, 12.936, 3.675], [7.472, 3.656, 6.478], [11.621, 13.104, 12.126], [13.031, 6.59, 13.836], [11.017, 12.795, 1.33], [7.559, 12.774, 11.567], [9.908, 4.362, 6.421], [13.88, 13.098, 13.51], [1.484, 12.286, 8.06], [9.532, 2.748, 1.183], [5.205, 14.102, 5.506], [14.832, 10.438, 1.33], [6.337, 12.943, 7.612], [13.069, 8.815, 0.396], [10.031, 1.244, 12.537], [3.316, 10.83, 6.965], [1.902, 11.155, 14.903], [11.254, 11.277, 10.386], [3.712, 4.579, 11.342]], "Si": [[6.016, 10.812, 14.241], [4.319, 6.774, 5.737], [0.159, 5.21, 10.37], [6.769, 3.153, 13.169], [6.384, 6.371, 9.173], [1.581, 0.384, 6.223], [6.823, 7.233, 12.175], [7.529, 9.303, 13.162], [14.026, 9.958, 9.593], [8.811, 0.098, 4.422], [9.058, 4.479, 2.867], [1.527, 0.551, 0.021], [1.735, 7.655, 3.219], [9.899, 13.078, 5.142], [12.352, 5.004, 8.693], [2.915, 2.392, 14.422], [0.582, 4.884, 1.024], [9.032, 9.553, 0.072], [1.71, 3.432, 2.483], [11.389, 11.191, 7.916], [9.882, 7.684, 1.154], [1.575, 4.059, 4.768]], "Te": [[12.245, 8.914, 10.996], [0.261, 1.36, 2.089], [0.153, 13.234, 5.887], [4.525, 1.998, 12.463], [12.747, 4.569, 11.169], [3.141, 0.565, 4.251], [2.88, 14.622, 8.27], [8.289, 2.697, 11.226], [10.683, 6.574, 7.648], [0.092, 2.452, 6.096], [14.538, 6.11, 8.104], [0.154, 6.144, 4.506], [0.699, 11.342, 12.655], [10.529, 0.874, 2.767], [0.665, 9.909, 3.806], [7.918, 11.579, 5.819], [10.336, 6.443, 13.929], [6.3, 5.522, 13.972], [11.46, 2.814, 7.85], [4.057, 3.232, 1.554], [13.398, 9.825, 7.146], [8.579, 6.687, 10.425], [11.258, 13.582, 7.191], [3.941, 9.479, 14.797], [8.385, 1.09, 6.684], [11.052, 11.43, 3.651], [6.675, 7.067, 6.713], [2.627, 8.239, 6.886], [8.36, 10.351, 10.992], [1.439, 9.129, 10.038], [13.816, 12.953, 1.311], [11.846, 8.189, 2.637], [9.22, 13.753, 13.429], [3.018, 13.472, 0.682], [7.99, 6.717, 2.46], [13.025, 4.917, 1.073], [4.25, 7.323, 3.269], [1.113, 7.054, 11.867], [7.02, 3.447, 3.875], [5.269, 10.837, 8.697], [11.472, 2.453, 14.356], [7.277, 1.758, 0.274], [11.258, 10.642, 14.371], [3.646, 4.349, 6.188], [1.69, 3.26, 10.081], [14.897, 0.511, 12.975], [7.681, 14.241, 9.444], [9.463, 9.722, 7.143], [7.54, 11.158, 1.349], [1.368, 7.282, 0.74], [1.082, 3.979, 13.628], [6.745, 14.206, 3.282], [13.851, 12.465, 9.975], [11.758, 0.437, 10.765], [11.183, 4.59, 4.151], [4.272, 11.668, 4.609], [5.346, 12.843, 12.911], [5.572, 4.016, 9.398], [4.855, 7.762, 10.637]]}}, "structure_relaxed_by_dft": {"cubic_cell_side_angstrom": 14.976, "positions_angstrom": {"Ge": [[2.029, 13.293, 3.469], [7.371, 3.707, 6.569], [11.983, 13.112, 11.9], [13.171, 6.563, 13.968], [11.133, 12.816, 1.364], [7.863, 12.796, 11.713], [9.798, 4.455, 6.47], [13.996, 13.098, 13.546], [1.425, 12.219, 7.899], [9.403, 2.781, 1.178], [5.165, 13.833, 5.381], [0.004, 10.421, 1.315], [6.358, 13.488, 7.873], [13.192, 8.826, 0.389], [10.017, 1.171, 12.582], [3.376, 10.927, 6.771], [1.99, 11.235, 14.955], [11.006, 11.233, 10.462], [3.714, 4.589, 11.492]], "Si": [[6.1, 10.769, 14.184], [4.312, 6.76, 5.837], [0.085, 5.359, 10.428], [6.744, 3.009, 13.173], [6.377, 6.357, 9.25], [1.576, 0.361, 6.244], [6.931, 7.138, 12.292], [7.669, 9.197, 13.265], [14.025, 10.123, 9.63], [8.783, 0.19, 4.456], [8.938, 4.54, 2.877], [1.553, 0.509, 0.094], [1.719, 7.592, 3.22], [9.859, 13.2, 5.139], [12.272, 5.091, 8.734], [2.885, 2.375, 14.503], [0.585, 4.791, 1.053], [9.136, 9.605, 0.115], [1.731, 3.387, 2.543], [11.294, 11.299, 7.995], [10.0, 7.739, 1.177], [1.564, 4.076, 4.819]], "Te": [[12.318, 9.007, 11.085], [0.352, 1.252, 2.235], [0.108, 13.324, 5.786], [4.431, 1.994, 12.482], [12.707, 4.672, 11.212], [3.344, 0.597, 4.397], [2.698, 14.599, 8.362], [8.136, 2.389, 11.164], [10.649, 6.694, 7.671], [0.072, 2.419, 6.075], [14.484, 6.141, 8.127], [0.113, 6.136, 4.518], [0.867, 11.463, 12.652], [10.445, 0.909, 2.722], [0.664, 9.842, 3.801], [7.787, 11.917, 5.94], [10.463, 6.511, 13.987], [6.431, 5.379, 14.06], [11.336, 2.893, 7.93], [4.059, 3.246, 1.557], [13.317, 9.946, 7.203], [8.626, 6.569, 10.467], [11.302, 13.687, 7.171], [3.979, 9.512, 14.781], [8.363, 1.154, 6.728], [10.937, 11.459, 3.679], [6.669, 7.063, 6.783], [2.664, 8.323, 6.894], [8.367, 10.296, 11.047], [1.384, 9.215, 9.956], [13.935, 12.902, 1.295], [11.969, 8.252, 2.653], [9.565, 13.695, 13.565], [3.173, 13.56, 0.664], [8.039, 6.85, 2.43], [13.082, 4.924, 1.151], [4.212, 7.114, 3.336], [0.893, 7.308, 11.89], [6.886, 3.602, 3.953], [5.318, 11.043, 8.504], [11.324, 2.559, 14.354], [7.239, 1.606, 0.229], [11.374, 10.688, 14.45], [3.532, 4.388, 6.382], [1.647, 3.42, 10.156], [14.906, 0.533, 13.129], [8.74, 13.721, 9.517], [9.294, 9.955, 7.166], [7.565, 11.227, 1.264], [1.536, 7.122, 0.739], [1.063, 3.953, 13.677], [6.743, 14.336, 3.254], [14.026, 12.641, 9.947], [11.974, 0.58, 10.923], [11.057, 4.601, 4.174], [4.127, 11.571, 4.232], [5.481, 12.762, 12.754], [5.509, 3.993, 9.459], [4.963, 7.792, 10.803]]}}, "run_times": ["melt and quench on a learned NEP in LAMMPS, and an anneal on PET-MAD-S 1.6, 6 runs (100 atoms): 911 to 1,657 s each on 4 vCPUs (AMD EPYC).", "r²SCAN+rVV10 relaxation in VASP, 6 runs (100 atoms): 535 to 2,628 s each on 16 vCPUs (AMD EPYC, Intel Xeon).", "r²SCAN response to a field in VASP, with no result, 2 runs: 86 to 119 s each on 16 vCPUs (AMD EPYC, Intel Xeon).", "r²SCAN+rVV10 elastic constants in VASP, 6 runs (100 atoms): 892 to 1,522 s each on 16 vCPUs (AMD EPYC, Intel Xeon).", "HSE06 levels in VASP, 4 runs (100 atoms): 197 to 262 s each on 16 vCPUs (AMD EPYC).", "r²SCAN optical spectrum in VASP, 4 runs (100 atoms): 642 to 935 s each on 16 vCPUs (AMD EPYC).", "r²SCAN response to a field in VASP, 2 runs (100 atoms): 2,581 to 3,118 s each on 16 vCPUs (AMD EPYC).", "r²SCAN+rVV10 force constants in VASP, 2 runs (100 atoms): 432 to 790 s each on 16 vCPUs (AMD EPYC, Intel Xeon)."]}